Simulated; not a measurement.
{"formula": "Sr3Zn4Sn4", "space_group": "Immm", "property": "orbital make-up of the electronic states", "method": {"name": "r²SCAN, with Löwdin's projections of the states", "program": "our DFT code", "known_error": "In our tests on 61 crystals, our DFT code and VASP agreed within 0.05 eV on a centre and 1 point on a share nine times in ten, but another choice of orbitals often changes a share by 10 to 60% of itself, and typically moves a centre by 0.1 eV, or by 0.3 for an early metal's d and 0.7 for a metal's p."}, "notes": ["Our DFT code projects the states on free atoms' orbitals, made orthogonal by Löwdin's method, and our own script averages over energy, so counts and shares are approximate.", "A shell's centre is the mean energy of the middle 80% of its filled states, over all its element's atoms, and its marks are the means around their 10% and 90% points. Its count includes its share of the bonds, so a formally empty shell has one too.", "In our tests against measurement (in arXiv:1505.05245 and arXiv:2007.11150), r²SCAN put the d states of Zn and Cd 1.6 to 3.2 eV too high.", "Energies are from the Fermi level, and states are counted down to −17 eV. A shell may have gaps between its marks, so its centre is a mean and needn't be a level. Weight in a distant band can pull a mark far out, and the centre too.", "Densities of states are of both spins, and are converged to about 5%, except beside narrow peaks and in dips. Those at the Fermi level are averaged over about 0.1 eV, so beside a steep edge they take in its tail.", "The rest of the states lies in shells that aren't named, such as most elements' outer s, or in no orbital, as between the atoms. Most metals' empty p shells aren't projected on, so their neighbours' counts and shares take in part of that weight.", "The empty d shell of Sr is projected on for the shares, and not for the counts.", "The d shell of Sr is wide enough to take in part of the neighbours' states, so its weight at the Fermi level can be too high.", "These states are calculated without spin–orbit coupling, which would split Sn 5p."], "structure": {"cell": {"a": 4.608, "b": 4.67, "c": 27.057}, "sites": [["Sr", "2a", 0, 0, 0], ["Sr", "4j", 0.5, 0, 0.1516], ["Zn", "4i", 0, 0, 0.2504], ["Zn", "4j", 0.5, 0, 0.4029], ["Sn", "4i", 0, 0, 0.4472], ["Sn", "4j", 0.5, 0, 0.3056]], "relaxed_in": "r²SCAN", "starting_structure": "a calculated one from the Alexandria database"}, "values": {"filled_shells": {"Zn 3d": {"electrons_per_atom": 10.0, "centre_eV": -7.76, "lower_mark_eV": -8.0, "upper_mark_eV": -7.5}, "Sn 5s": {"electrons_per_atom": 1.7, "centre_eV": -7.74, "lower_mark_eV": -9.4, "upper_mark_eV": -3.6}, "Sn 5p": {"electrons_per_atom": 4.0, "centre_eV": -2.48, "lower_mark_eV": -5.6, "upper_mark_eV": -0.8}}, "states_at_the_fermi_level_per_eV_per_atom": 0.26, "mean_states_per_eV_per_atom_in_ranges_from_the_fermi_level": {"−1.5 to 0 eV": 0.38, "−0.3 to 0 eV": 0.24, "0 to 0.3 eV": 0.27, "0 to 1.5 eV": 0.34}, "shares_at_the_fermi_level_percent": {"Sr 4d": 41, "Sn 5p": 34, "Sn 5s": 1, "Zn 3d": 1, "the rest": 23}, "states_at_the_fermi_level_per_eV_per_atom_of_its_element": {"Sr 4d": 0.4, "Zn 3d": 0.006, "Sn 5s": 0.008, "Sn 5p": 0.24}}, "ground_state": {"method": "r²SCAN", "program": "our DFT code", "energy_above_hull_meV_per_atom": 21, "magnetic_order": "none"}, "notes_on_the_results": {"notes": ["Within 1.5 eV of the Fermi level the density of states, per eV and atom and averaged over about 0.1 eV, is highest (0.54) at −1.40 eV. Within 1.5 eV of the Fermi level it is lowest (0.21) at −0.30 eV."]}, "run_times": {"this_property": ["Our DFT code, r²SCAN single point with density of states, 2 runs (11 atoms, 8×8×8 k-mesh, 15×15×15 k-mesh for the density of states): 66 to 76 s each on 16 vCPUs (AMD EPYC).", "Of these, the runs added for the analysis of the shells (methods run: r²SCAN) used 18 vCPU-minutes.", "Of these, the runs added for the analysis of the Fermi level (methods run: r²SCAN) used 20 vCPU-minutes.", "A calculation may also rest on runs that weren't added for it."]}}